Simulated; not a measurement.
{"formula": "CsPbBr3", "space_group": "Pnma", "property": "the elastic constants, and the bulk, shear and Young's moduli", "method": {"name": "small strains, starting from the crystal as relaxed in revPBE", "program": "our DFT code", "run_in": "revPBE", "as_run": ["Our DFT code strained the relaxed crystal, in revPBE."], "in_general": "The cell is strained slightly along each independent direction, its atoms are relaxed, and the elastic constants are read from the stresses, in the ground state's own method and magnetic order. The moduli are Hill's means for a dense polycrystal at 0 K. They say how a perfect crystal gives at first, and nothing of when it yields or breaks. Our DFT code, VASP or ABINIT gives the forces and stresses, and our own scripts fit the constants to them. Outside our DFT code they also relax the atoms, and they correct VASP's stress for its cutoff."}, "notes": ["Our DFT code strained the relaxed crystal, in revPBE."], "values": {"bulk_modulus_in_GPa": 15, "shear_modulus_in_GPa": 6, "Young's_modulus_in_GPa": 17}, "structure": {"cell": {"a": 8.638, "b": 12.127, "c": 8.497}, "sites": [["Cs", "4c", 0.0453, 0.25, 0.4892], ["Pb", "4a", 0, 0, 0], ["Br", "4c", 0.486, 0.25, 0.5662], ["Br", "8d", 0.213, 0.5346, 0.7119]], "relaxed_in": "revPBE", "starting_structure": "a measured one from the Crystallography Open Database"}, "notes_on_the_results": {"notes": ["Elastic constants in GPa (atoms relaxed under strains of about 1%, x along a and y in the plane of a and b): C₁₁ = 22.8, C₁₂ = 8.2, C₁₃ = 13.1, C₂₂ = 27.5, C₂₃ = 8.9, C₃₃ = 20.1, C₄₄ = 5.1, C₅₅ = 9.7, C₆₆ = 5.7.", "A polycrystal, by Hill's mean: bulk modulus 14.5 GPa, shear modulus 6.4 GPa, Young's modulus 16.8 GPa, Poisson's ratio 0.31."]}, "run_times": {"this_calculation": ["Our DFT code, revPBE relaxation in a fixed cell for the elastic constants, 7 runs (20 atoms, 24 k-points): from 15 s (4 steps) to 54 s (5 steps) on 16 vCPUs, summing to 3.9 min."]}}